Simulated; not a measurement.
{"formula": "C10H5ClO3", "space_group": "P-1", "property": "electric field gradients and quadrupole couplings", "method": {"name": "r²SCAN+rVV10", "program": "dft", "known_error": "In our tests on 74 crystals, 83 quadrupole couplings of various elements lay typically 10% from the measured ones, and within 25% four times in five, though small ones can be far off."}, "notes": ["The gradients are for atoms at rest. Vzz is the tensor's principal value of largest size. A coupling is the size of eQVzz/h, for the isotope's tabulated quadrupole moment Q (Stone, IAEA, INDC(NDS)-0833, 2021). A site's number counts its element's sites in the structure's order.", "Our tests had no ²H. Where water or a CH₃, NH₃ or NH₄ group turns, a measured coupling is an average, and can be far smaller.", "The remaining notes are on the crystal's structure and ground state.", "In a crystal of molecules, the gap in r²SCAN+rVV10 was typically 35 to 45% narrower than by G₀W₀ in our tests."], "caution": "Some of these results are doubtful; see the notes after them.", "structure": {"cell": {"a": 6.946, "b": 7.145, "c": 8.823, "alpha": 96.12, "beta": 106.09, "gamma": 103.16}, "sites": [["C", "2i", 0.0183, 0.1283, 0.3066], ["C", "2i", 0.0207, 0.6399, 0.3026], ["C", "2i", 0.0762, 0.2475, 0.4672], ["C", "2i", 0.075, 0.7478, 0.4572], ["C", "2i", 0.1821, 0.4711, 0.7721], ["C", "2i", 0.2028, 0.9699, 0.7618], ["C", "2i", 0.2818, 0.3561, 0.5465], ["C", "2i", 0.2838, 0.0956, 0.921], ["C", "2i", 0.3332, 0.4703, 0.6958], ["C", "2i", 0.336, 0.9498, 0.6775], ["H", "2i", 0.1703, 0.0934, 0.9871], ["H", "2i", 0.2237, 0.5583, 0.8901], ["H", "2i", 0.3966, 0.3468, 0.4863], ["H", "2i", 0.4902, 0.5601, 0.7571], ["H", "2i", 0.5023, 0.016, 0.7236], ["O", "2i", 0.1488, 0.1136, 0.2392], ["O", "2i", 0.2796, 0.8466, 0.5299], ["O", "2i", 0.4623, 0.1975, 0.9784], ["Cl", "2i", 0.2061, 0.6444, 0.2073]], "relaxed_in": "r²SCAN+rVV10", "starting_structure": "a measured one from the Crystallography Open Database"}, "values": {"sites": {"C1": {"Vzz_1e21_V_per_m2": 4.08, "asymmetry": 0.17}, "C2": {"Vzz_1e21_V_per_m2": -3.0, "asymmetry": 0.8}, "C3": {"Vzz_1e21_V_per_m2": 2.07, "asymmetry": 0.41}, "C4": {"Vzz_1e21_V_per_m2": -3.28, "asymmetry": 0.76}, "C5": {"Vzz_1e21_V_per_m2": 3.15, "asymmetry": 0.32}, "C6": {"Vzz_1e21_V_per_m2": 1.43, "asymmetry": 0.05}, "C7": {"Vzz_1e21_V_per_m2": 3.16, "asymmetry": 0.23}, "C8": {"Vzz_1e21_V_per_m2": 5.22, "asymmetry": 0.35}, "C9": {"Vzz_1e21_V_per_m2": 3.22, "asymmetry": 0.16}, "C10": {"Vzz_1e21_V_per_m2": -4.92, "asymmetry": 0.26}, "H1": {"Vzz_1e21_V_per_m2": 2.42, "asymmetry": 0.03, "isotope": "2H", "quadrupole_coupling_size_MHz": 0.167, "highest_NQR_line_MHz": 0.127}, "H2": {"Vzz_1e21_V_per_m2": 2.84, "asymmetry": 0.04, "isotope": "2H", "quadrupole_coupling_size_MHz": 0.196, "highest_NQR_line_MHz": 0.149}, "H3": {"Vzz_1e21_V_per_m2": 2.86, "asymmetry": 0.04, "isotope": "2H", "quadrupole_coupling_size_MHz": 0.198, "highest_NQR_line_MHz": 0.15}, "H4": {"Vzz_1e21_V_per_m2": 2.81, "asymmetry": 0.04, "isotope": "2H", "quadrupole_coupling_size_MHz": 0.194, "highest_NQR_line_MHz": 0.148}, "H5": {"Vzz_1e21_V_per_m2": 2.69, "asymmetry": 0.08, "isotope": "2H", "quadrupole_coupling_size_MHz": 0.186, "highest_NQR_line_MHz": 0.143}, "O1": {"Vzz_1e21_V_per_m2": -16.7, "asymmetry": 0.03, "isotope": "17O", "quadrupole_coupling_size_MHz": 10.3, "highest_NQR_line_MHz": 3.1}, "O2": {"Vzz_1e21_V_per_m2": 14.8, "asymmetry": 0.07, "isotope": "17O", "quadrupole_coupling_size_MHz": 9.18, "highest_NQR_line_MHz": 2.75}, "O3": {"Vzz_1e21_V_per_m2": -18.1, "asymmetry": 0.3, "isotope": "17O", "quadrupole_coupling_size_MHz": 11.2, "highest_NQR_line_MHz": 3.31}, "Cl": {"Vzz_1e21_V_per_m2": 36.4, "asymmetry": 0.14, "Vzz_axis": "towards a neighbouring C", "isotope": "35Cl", "quadrupole_coupling_size_MHz": 71.9, "highest_NQR_line_MHz": 36.1}}}, "ground_state": {"method": "r²SCAN+rVV10", "program": "dft", "energy_above_hull_meV_per_atom": 315, "magnetic_order": "none"}, "notes_on_the_results": {"notes": ["By Löwdin's projections, Cl's p orbital along the axis of Vzz holds 1.25 electrons, and the two across it 1.93 each on average. These counts move charge from anions to cations, so they compare only between sites with like neighbours, and to about 0.03 electron. In our tests such counts followed large changes of a gradient, but not always those of about 10%.", "Where the asymmetry is near 1, Vzz's sign and axis say little."]}, "run_times": {"this_property": ["r²SCAN+rVV10 single point with electric field gradients (38 atoms, 120 k-points): 22 s on 16 vCPUs (Intel Xeon).", "r²SCAN+rVV10 single point (38 atoms, 120 k-points): 32 s on 16 vCPUs (Intel Xeon).", "Together these used 14 vCPU-minutes."]}}